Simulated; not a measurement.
{"formula": "C16H16S8", "space_group": "P2_1/c", "property": "orbital make-up of the electronic states", "method": {"name": "r²SCAN+rVV10, with Löwdin's projections of the states", "program": "our DFT code", "known_error": "In our tests on 61 crystals, our DFT code and VASP agreed within 0.05 eV on a centre and 1 point on a share nine times in ten, but another choice of orbitals often changes a share by 10 to 60% of itself, and typically moves a centre by 0.1 eV, or by 0.3 for an early metal's d and 0.7 for a metal's p."}, "notes": ["Our DFT code projects the states on free atoms' orbitals, made orthogonal by Löwdin's method, and our own script averages over energy, so counts and shares are approximate.", "A shell's centre is the mean energy of the middle 80% of its filled states, over all its element's atoms, and its marks are the means around their 10% and 90% points. Its count includes its share of the bonds, so a formally empty shell has one too.", "Energies are from the valence-band top, and states are counted down to −12 eV, or −17 for C 2p and S 3p. A shell may have gaps between its marks, so its centre is a mean and needn't be a level. Weight in a distant band can pull a mark far out, and the centre too.", "The shares of the highest filled and the lowest empty state are means over any states that are degenerate with them. Those within 0.3 eV can differ, since a flatter band nearby can outweigh that state.", "The rest of the states lies in shells that aren't named, such as most elements' outer s, or in no orbital, as between the atoms.", "The remaining notes are on the crystal's structure and ground state.", "In a crystal of molecules, the gap in r²SCAN+rVV10 was typically 35 to 45% narrower than by G₀W₀ in our tests."], "values": {"filled_shells": {"C 2p": {"electrons_per_atom": 3.2, "centre_eV": null, "lower_mark_eV": null, "upper_mark_eV": -1.1}, "H 1s": {"electrons_per_atom": 0.7, "centre_eV": -5.92, "lower_mark_eV": -10.7, "upper_mark_eV": -3.3}, "S 3p": {"electrons_per_atom": 4.0, "centre_eV": -3.71, "lower_mark_eV": -8.9, "upper_mark_eV": -0.4}}, "shares_within_0.3_eV_of_the_valence_band_top_percent": {"S 3p": 53, "C 2p": 42, "H 1s": 1, "the rest": 3}, "shares_within_0.3_eV_of_the_conduction_band_bottom_percent": {"C 2p": 52, "S 3p": 22, "H 1s": 3, "the rest": 23}, "shares_of_the_highest_filled_state_percent": {"S 3p": 54, "C 2p": 43, "H 1s": 1, "the rest": 3}, "shares_of_the_lowest_empty_state_percent": {"C 2p": 53, "S 3p": 20, "H 1s": 4, "the rest": 24}}, "structure": {"cell": {"a": 11.426, "b": 9.074, "c": 10.096, "beta": 100.69}, "sites": [["C", "4e", 0.0577, 0.0199, 0.3299], ["C", "4e", 0.1122, 0.017, 0.8997], ["C", "4e", 0.1336, 0.5382, 0.9156], ["C", "4e", 0.2058, 0.107, 0.8482], ["C", "4e", 0.3636, 0.0704, 0.0799], ["C", "4e", 0.3675, 0.5989, 0.946], ["C", "4e", 0.3698, 0.7171, 0.8416], ["C", "4e", 0.4127, 0.5327, 0.6465], ["H", "4e", 0.0449, 0.0871, 0.9315], ["H", "4e", 0.1534, 0.5517, 0.4847], ["H", "4e", 0.1669, 0.1913, 0.776], ["H", "4e", 0.2656, 0.0391, 0.8015], ["H", "4e", 0.2835, 0.7289, 0.7749], ["H", "4e", 0.3621, 0.011, 0.4016], ["H", "4e", 0.3981, 0.6767, 0.3874], ["H", "4e", 0.4447, 0.6058, 0.0273], ["S", "4e", 0.0376, 0.6184, 0.2779], ["S", "4e", 0.2379, 0.6177, 0.0281], ["S", "4e", 0.2957, 0.2082, 0.9892], ["S", "4e", 0.4791, 0.6734, 0.7343]], "relaxed_in": "r²SCAN+rVV10", "starting_structure": "a measured one from the Crystallography Open Database"}, "ground_state": {"method": "r²SCAN+rVV10", "program": "our DFT code", "energy_above_hull_meV_per_atom": 331, "magnetic_order": "none"}, "notes_on_the_results": {"notes": ["Part of C 2p lies far down, among the s bands, which pull its lower mark down to −12.3 eV, and can pull its centre too, which comes out at −5.42 eV, so neither is given as a value."]}, "run_times": {"this_property": ["Our DFT code, r²SCAN+rVV10 single point with density of states (80 atoms, 3×3×3 k-mesh, 180-point k-mesh for the density of states): 3.6 min on 16 vCPUs (Intel Xeon)."]}}